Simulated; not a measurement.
{"formula": "CaMn3P2", "space_group": "C2/m", "property": "orbital make-up of the electronic states", "method": {"name": "r²SCAN, with Löwdin's projections of the states", "program": "our DFT code", "known_error": "In our tests on 61 crystals, our DFT code and VASP agreed within 0.05 eV on a centre and 1 point on a share nine times in ten, but another choice of orbitals often changes a share by 10 to 60% of itself, and typically moves a centre by 0.1 eV, or by 0.3 for an early metal's d and 0.7 for a metal's p."}, "notes": ["Our DFT code projects the states on free atoms' orbitals, made orthogonal by Löwdin's method, and our own script averages over energy, so counts and shares are approximate.", "A shell's centre is the mean energy of the middle 80% of its filled states, over all its element's atoms, and its marks are the means around their 10% and 90% points. Its count includes its share of the bonds, so a formally empty shell has one too.", "Energies are from the Fermi level, and states are counted down to −12 eV, or −17 for P 3p. A shell may have gaps between its marks, so its centre is a mean and needn't be a level. Weight in a distant band can pull a mark far out, and the centre too.", "Densities of states are of both spins, and are converged to about 5%, except beside narrow peaks and in dips. Those at the Fermi level are averaged over about 0.1 eV, so beside a steep edge they take in its tail.", "The rest of the states lies in shells that aren't named, such as most elements' outer s, or in no orbital, as between the atoms. Most metals' empty p shells aren't projected on, so their neighbours' counts and shares take in part of that weight.", "The empty d shell of Ca is projected on for the shares, and not for the counts.", "The d shell of Ca is wide enough to take in part of the neighbours' states, so its weight at the Fermi level can be too high.", "The remaining notes are on the crystal's structure and ground state.", "r²SCAN can give a metal moments that are too large, or that the real one lacks, and can choose the wrong order.", "r²SCAN's large moments on Mn made several metals' volumes over 5% too large in our tests."], "caution": "The crystal's structure or ground state is in some doubt; see the notes after the results.", "values": {"filled_shells": {"Mn 3d": {"electrons_per_atom": 5.7, "centre_eV": -3.04, "lower_mark_eV": -5.0, "upper_mark_eV": -1.0}, "P 3p": {"electrons_per_atom": 4.4, "centre_eV": -4.05, "lower_mark_eV": -6.0, "upper_mark_eV": -1.5}}, "states_at_the_fermi_level_per_eV_per_atom": 0.28, "mean_states_per_eV_per_atom_in_ranges_from_the_fermi_level": {"−1.5 to 0 eV": 0.5, "−0.3 to 0 eV": 0.4, "0 to 0.3 eV": 0.37, "0 to 1.5 eV": 0.69}, "shares_at_the_fermi_level_percent": {"Mn 3d": 70, "Ca 3d": 10, "P 3p": 8, "the rest": 12}, "states_at_the_fermi_level_per_eV_per_atom_of_its_element": {"Ca 3d": 0.17, "Mn 3d": 0.4, "P 3p": 0.07}}, "structure": {"cell": {"a": 15.396, "b": 3.767, "c": 8.556, "beta": 121.61}, "sites": [["Ca", "4i", 0.1317, 0, 0.0979], ["Mn", "4i", 0.0351, 0, 0.3872], ["Mn", "4i", 0.3212, 0, 0.5489], ["Mn", "4i", 0.3982, 0, 0.3336], ["P", "4i", 0.2067, 0, 0.6631], ["P", "4i", 0.4961, 0, 0.8]], "relaxed_in": "r²SCAN", "starting_structure": "a calculated one from the Alexandria database"}, "ground_state": {"method": "r²SCAN", "program": "our DFT code", "energy_above_hull_meV_per_atom": 134, "magnetic_order": "antiferromagnetic"}, "notes_on_the_results": {"notes": ["Within 1.5 eV of the Fermi level the density of states, per eV and atom and averaged over about 0.1 eV, is highest (0.99) at the upper end of that range. Within 1.5 eV of the Fermi level it is lowest (0.28) at the Fermi level.", "The remaining notes are on the crystal's structure and ground state.", "The crystal's relaxation moved far from the starting structure."]}, "run_times": {"this_property": ["Our DFT code, r²SCAN single point with density of states, 2 runs (24 atoms, 120 k-points, 680-point k-mesh for the density of states, spin-polarised): 2.0 to 2.2 min each on 16 vCPUs (AMD EPYC).", "Of these, the runs added for the analysis of the shells (methods run: r²SCAN) used 35 vCPU-minutes.", "Of these, the runs added for the analysis of the Fermi level (methods run: r²SCAN) used 33 vCPU-minutes.", "A calculation may also rest on runs that weren't added for it."]}}